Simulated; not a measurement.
{"formula": "YBiSn2O7", "space_group": "Imma", "property": "effective masses", "method": {"name": "r²SCAN without spin–orbit coupling or phonons, as the bare bands' conductivity masses, averaged over each edge's carriers at 300 K", "program": "The DFT code and BoltzTraP2 26.3.1", "known_error": "Without spin–orbit coupling, masses in compounds of Tl, Pb, Bi, Po or At can be far off, and in our tests on two lead chalcogenides were about four times the measured ones or more."}, "notes": ["A carrier's mass is the harmonic mean over directions.", "The distance to the next band is the least at one k-point, among the states within 0.1 eV of the edge.", "Spin–orbit coupling on its heavy atoms can change the masses markedly.", "Coordinates of k are in the reciprocal axes of the conventional cell.", "The remaining notes are on the crystal's structure and ground state.", "With spin–orbit coupling a gap in r²SCAN is usually too narrow, so it needn't be nearer the real one than the gap without."], "structure": {"cell": {"a": 7.397, "b": 7.455, "c": 10.526}, "sites": [["Y", "4a", 0, 0, 0], ["Bi", "4c", 0.25, 0.25, 0.25], ["Sn", "4b", 0, 0, 0.5], ["Sn", "4d", 0.25, 0.25, 0.75], ["O", "4e", 0, 0.25, 0.1158], ["O", "4e", 0, 0.25, 0.4172], ["O", "4e", 0, 0.25, 0.8344], ["O", "16j", 0.2123, 0.0432, 0.6226]], "relaxed_in": "r²SCAN", "starting_structure": "a calculated one from the Materials Project"}, "values": {"electron_mass_mₑ": 0.52, "electron_masses_by_direction_mₑ": {"along b": 0.41, "along a": 0.43, "along c": 1.0}, "electron_density_of_states_mass_mₑ": 0.54, "effective_density_of_conduction_states_at_300_K_per_cm3": 9.8e+18, "conduction_bottom_at": "zone-boundary point k = (0, 0, 1)", "distance_to_the_next_conduction_band_eV": 1.16, "hole_mass_mₑ": 1.4, "hole_masses_by_direction_mₑ": {"along c": 0.84, "along a": 1.9, "along b": 2.5}, "hole_density_of_states_mass_mₑ": 1.5, "effective_density_of_valence_states_at_300_K_per_cm3": 4.6e+19, "valence_top_at": "zone-boundary point k = (0, 0, 1)", "distance_to_the_next_valence_band_eV": 0.21}, "ground_state": {"method": "r²SCAN", "program": "dft", "energy_above_hull_meV_per_atom": 9, "magnetic_order": "none"}, "notes_on_the_results": {"notes": ["The remaining notes are on the crystal's structure and ground state.", "Without spin–orbit coupling, a wide gap in r²SCAN of an oxide of Bi is typically within about 10% of the measured edge of absorption."]}, "run_times": {"this_property": ["r²SCAN single point with band energies, 6 runs (22 atoms, 3×3×3 k-mesh): from 8 s (bands at 35 k-points) to 19 s (bands at 320 k-points) on 16 vCPUs (AMD EPYC), summing to 86 s.", "BoltzTraP2, band interpolation and Boltzmann transport (22 atoms, 4 bands, 371 irreducible k-points): 16 s on 4 vCPUs (Intel Xeon).", "Together these used 24 vCPU-minutes."]}}